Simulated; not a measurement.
{"formula": "LiAg3Te2", "space_group": "C2/m", "property": "electric field gradients and quadrupole couplings", "method": {"name": "r²SCAN", "program": "dft", "known_error": "In our tests on 74 crystals, 83 quadrupole couplings of various elements lay typically 10% from the measured ones, and within 25% four times in five, though small ones can be far off."}, "notes": ["The gradients are for atoms at rest. Vzz is the tensor's principal value of largest size. A coupling is the size of eQVzz/h, for the isotope's tabulated quadrupole moment Q (Stone, IAEA, INDC(NDS)-0833, 2021). A site's number counts its element's sites in the structure's order.", "Spin–orbit coupling is left out, which can move the gradients at and beside Te. In our tests it moved some heavy elements' by next to nothing, and Bi's in Bi₂Se₃ by over half.", "The remaining notes are on the crystal's structure and ground state.", "r²SCAN puts Cu's and Ag's filled d levels too high, so such a compound's gap is typically 0.6 to 1.1 eV too narrow, and can close."], "caution": "Some of these results are doubtful; see the notes after them.", "structure": {"cell": {"a": 17.557, "b": 4.453, "c": 9.137, "beta": 124.53}, "sites": [["Li", "4i", 0.1461, 0, -0.0459], ["Ag", "4i", 0.0569, 0, 0.4094], ["Ag", "4i", 0.3172, 0, 0.5543], ["Ag", "4i", 0.3977, 0, 0.3546], ["Te", "4i", 0.2339, 0, 0.7409], ["Te", "4i", 0.4837, 0, 0.1803]], "relaxed_in": "r²SCAN", "starting_structure": "a guess, made by putting other elements into another crystal's structure, and relaxing or resizing it with learned potentials"}, "values": {"sites": {"Li": {"Vzz_1e21_V_per_m2": 0.06, "asymmetry": 0.64, "Vzz_axis": "at 82° to its shortest bond (to Te)", "isotope": "7Li", "quadrupole_coupling_size_MHz": 0.058, "highest_NQR_line_MHz": 0.031}, "Ag1": {"Vzz_1e21_V_per_m2": 10.8, "asymmetry": 0.15}, "Ag2": {"Vzz_1e21_V_per_m2": -5.39, "asymmetry": 0.8}, "Ag3": {"Vzz_1e21_V_per_m2": -6.46, "asymmetry": 0.99}, "Te1": {"Vzz_1e21_V_per_m2": 11.4, "asymmetry": 0.72}, "Te2": {"Vzz_1e21_V_per_m2": 17.2, "asymmetry": 0.44}}}, "ground_state": {"method": "r²SCAN", "program": "dft", "energy_above_hull_meV_per_atom": 46, "magnetic_order": "none"}, "notes_on_the_results": {"notes": ["Where the asymmetry is near 1, Vzz's sign and axis say little.", "The remaining notes are on the crystal's structure and ground state.", "The crystal's relaxation moved far from the starting structure."]}, "run_times": {"this_property": ["r²SCAN single point with electric field gradients (12 atoms, 135 k-points): 35 s on 4 vCPUs (Intel Xeon)."]}}